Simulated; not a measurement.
{"what": "The passage of one Ta atom through monolayer 1H-MoS₂ with one S vacancy in the upper face, at 2% biaxial tension.", "series": ["Metals through monolayer 1H-MoS₂ with one S vacancy in the upper face, at 2% biaxial tension (the metal changes)", "Ta through monolayer 1H-MoS₂ with one S vacancy in the upper face, under biaxial tension (the strain changes)"], "method": "Plane-wave PAW DFT in our DFT code, with a smooth cutoff about 450 eV, Gaussian smearing of 0.01 eV, a dipole correction and a search for lower electronic states at each minimum and top. Structures, and every value that names no other method, are from r²SCAN+rVV10 on Γ alone, at its own lattice constant. The values of HSE06+rVV10, rev-vdW-DF2, RPBE are single points at those structures, and not their own minima or saddles. HSE06's rVV10 has our DFT code's own fitted damping. RPBE has no dispersion. Each value under energies includes the change that r²SCAN+rVV10 gave on a Γ-centred 3×3 k-mesh. The periodic cell is neutral, with one guest, and the sheet free-standing, with no substrate, metal film or field. Energies are static, with no zero-point or thermal terms, and with collinear spin and no spin–orbit coupling.", "search": "The learned potential PET-MAD-S 1.6 proposed the structures: it dropped the atom on up to ten spots of each face (or of one, where they're alike) and put it at 16 random places in the sheet, all within 2.5 Å of the defect's middle, and relaxed 14 ways through, of which 3 had their minima relaxed in DFT. The minima and tops given here were then relaxed in r²SCAN+rVV10, with every atom free and the cell fixed, the tops by a climbing elastic band. The atom was also dropped into the widest channel in r²SCAN+rVV10 itself. The path is the lowest over all those hops, which may be joined through copies by symmetry. Hops that looked far lower than the highest weren't climbed. No path was tried on which the atom stays behind in place of one of the sheet's, so a lower route may exist. The landings and the path were chosen on the coarser k-mesh. In choosing the deepest minimum, one more within 0.15 eV of the lowest was also compared on the finer one.", "lab_check": "The barriers are unchecked, as we found no measured one for a metal's passage through a known opening. Against related measurements, mostly on supported sheets or bulk crystals, r²SCAN+rVV10 missed two of our marks. Taking a top under the free atom's energy plus 0.3 eV as passable, it gave 4 of 5 reported outcomes (3 of them inferred with DFT's help), but not the only one that was blocked, Au at bilayer silica. For K on graphene it gave a binding 46% (0.46 eV) stronger, and a height just over 7% lower, than those on graphite, against marks of 25% and 7%. It met our marks on 6 bond lengths in graphene's holes (1.2% off on average; 4 are EXAFS fits of N-doped carbon powders) and on adatoms' sites and magnetism (5 of 6 right, but not Co's site).", "known_errors": "The search can miss a lower path or minimum. A second one, with other random starts and twice the effort, moved 5 of 58 random cases' barriers by over 0.1 eV: one down by 0.4 eV (53%), and four up by 8 to 14%. Another learned potential led DFT to a barrier over 0.1 eV lower in 2 of 27 (by 4 to 5%), and to such a deeper minimum in 1 of 28 (by 7% of its binding). Cells about twice as large moved 10 barriers by 0.05 eV on average (1.5% of their mean, but 45% of the smallest), and their binding energies by up to 7%, though the cases that depend most on the k-mesh weren't among them. In 4 cases VASP, on the same structures, differed by up to 0.02 eV in the barrier (at most 8%) and up to 0.13 eV in the binding energy (29% of that one).", "definitions": "A minimum counts if the guest has pulled none of the sheet's atoms from its place and lies within 3.3 Å of the defect's axis, or else only where no other was found. A landing is the lowest such one that an atom dropped from that side relaxed into, which can lie within the sheet, or at which the proposed paths stopped at over 2.1 Å from the middle on that side, if the way from there has the same top. A barrier is the path's top over that landing, so it leaves out the energy to get away again afterwards. The binding energy is the free atom's and the empty sheet's, less that of the deepest minimum that counts, which needn't lie on the path. A height is over the sheet's middle plane, as that lies about the atom. The solid metal is bcc Ta.", "empty_sheet": {"cell": "Mo27S53", "unstrained_lattice_constant_A": 3.172, "faces_are_alike": false, "widest_straight_channel_radius_to_the_nuclei_A": 1.81, "cell_moment_muB": {"r²SCAN+rVV10": 0.0, "HSE06+rVV10": 0.0, "rev-vdW-DF2": 0.0, "RPBE": 0.0}, "highest_filled_and_lowest_empty_level_from_the_upper_vacuum_eV": {"r²SCAN+rVV10": [-5.96, -4.96], "HSE06+rVV10": [-6.25, -4.8]}, "about": "This is the lowest form that was found from starts near the plain cut. One whose atoms have hopped to other sites could be lower.", "largest_move_as_the_opening_relaxed_A": 0.09}, "free_atom_moment_muB": {"r²SCAN+rVV10": 3.0, "HSE06+rVV10": 3.0, "rev-vdW-DF2": 3.0, "RPBE": 3.0}, "outcome": "On the way from below the atom meets a trap, out of which it has to climb about 1.7 eV in r²SCAN+rVV10, more than the barrier from that side.", "energies": {"barrier_from_above_eV": {"r²SCAN+rVV10": 2.78, "HSE06+rVV10": 2.37, "rev-vdW-DF2": 2.88, "RPBE": 3.0}, "barrier_from_below_eV": {"r²SCAN+rVV10": 1.51, "HSE06+rVV10": 1.13, "rev-vdW-DF2": 1.52, "RPBE": 1.69}, "binding_energy_eV": {"r²SCAN+rVV10": 6.52, "HSE06+rVV10": 6.72, "rev-vdW-DF2": 6.47, "RPBE": 5.5}, "top_over_the_free_atom_eV": {"r²SCAN+rVV10": -3.74, "HSE06+rVV10": -4.35, "rev-vdW-DF2": -3.6, "RPBE": -2.5}, "deepest_minimum_over_the_solid_metal_eV": {"r²SCAN+rVV10": 1.79}, "top_over_the_solid_metal_eV": {"r²SCAN+rVV10": 4.56}}, "agreement": {"barrier_from_above": "The 4 functionals span 0.63 eV (23% of r²SCAN+rVV10's value), and agree on the sign.", "binding_energy": "The 4 functionals span 1.22 eV (19% of r²SCAN+rVV10's value), and agree on the sign.", "top_over_the_free_atom": "The 4 functionals span 1.85 eV (49% of r²SCAN+rVV10's value), and agree on the sign."}, "rates": {"about": "log₁₀ of the passages a second of an atom at the upper landing, by Arrhenius's law with an assumed, and not calculated, attempt frequency of 10¹³ per second. It leaves out getting away on the far side, and the atom's leaving by easier ways.", "at_100_C": {"r²SCAN+rVV10": -24.5, "HSE06+rVV10": -19.0, "rev-vdW-DF2": -25.9, "RPBE": -27.5, "spread_in_decades": 8.5}, "at_400_C": {"r²SCAN+rVV10": -7.8, "HSE06+rVV10": -4.7, "rev-vdW-DF2": -8.6, "RPBE": -9.5, "spread_in_decades": 4.7}}, "landing_from_above": {"height_A": 1.72, "nearest_neighbours_A": {"S": [2.54, 2.54], "Mo": [2.55, 2.55, 2.93]}, "guest_hirshfeld_moment_muB": 0.21, "guest_bader_charge_e": 1.0, "largest_move_of_a_sheet_atom_A": 0.24, "cell_moment_muB": {"r²SCAN+rVV10": 1.0, "HSE06+rVV10": 1.0, "rev-vdW-DF2": 1.0, "RPBE": 1.0}, "highest_filled_and_lowest_empty_level_from_the_upper_vacuum_eV": {"r²SCAN+rVV10": [-4.87, -4.55], "HSE06+rVV10": [-5.08, -4.44]}}, "landing_from_below": {"height_A": -1.74, "nearest_neighbours_A": {"Mo": [2.31, 3.4, 3.4], "S": [2.31, 2.31, 2.36]}, "guest_hirshfeld_moment_muB": 0.07, "guest_bader_charge_e": 1.47, "sheet_bonds_opened": ["Mo–S from 2.40 to 3.58 Å", "Mo–S from 2.40 to 3.58 Å"], "largest_move_of_a_sheet_atom_A": 0.74, "cell_moment_muB": {"r²SCAN+rVV10": 1.0, "HSE06+rVV10": 1.0, "rev-vdW-DF2": 1.0, "RPBE": 1.0}, "highest_filled_and_lowest_empty_level_from_the_upper_vacuum_eV": {"r²SCAN+rVV10": [-5.43, -4.9], "HSE06+rVV10": [-5.88, -4.8]}}, "top_of_the_path": {"height_A": 0.58, "nearest_neighbours_A": {"S": [2.39, 2.44, 2.67, 2.93], "Mo": [2.46, 2.66, 2.8]}, "guest_hirshfeld_moment_muB": 0.07, "guest_bader_charge_e": 1.32, "sheet_bonds_opened": ["Mo–S from 2.40 to 4.45 Å", "Mo–S from 2.40 to 3.52 Å"], "sheet_bonds_made": ["Mo–S from 3.97 to 2.54 Å", "Mo–S from 4.01 to 2.52 Å"], "largest_move_of_a_sheet_atom_A": 1.62, "cell_moment_muB": {"r²SCAN+rVV10": 1.0, "HSE06+rVV10": 1.0, "rev-vdW-DF2": 1.0, "RPBE": 1.0}, "highest_filled_and_lowest_empty_level_from_the_upper_vacuum_eV": {"r²SCAN+rVV10": [-5.65, -5.34], "HSE06+rVV10": [-6.03, -5.2]}, "energy_of_bending_the_sheet_alone_eV": 6.14}, "path": {"about": "From above to below, in r²SCAN+rVV10, without the finer mesh. Energies count from the landing from above, and the images' include the smearing's entropy.", "steps": [{"minimum_eV": 0.0, "height_A": 1.72, "nearest_neighbours_A": {"S": [2.54, 2.54], "Mo": [2.55, 2.55, 2.93]}}, {"hop": "climbed", "top_eV": 0.07, "images_height_A": [1.72, 1.74, 1.77, 1.81, 1.85], "images_eV": [0.0, 0.01, 0.03, 0.07, 0.06], "images_cell_moment_muB": [1.0, 1.0, 1.0, 1.0, 1.0]}, {"minimum_eV": 0.06, "height_A": 1.85, "nearest_neighbours_A": {"Mo": [2.57, 2.57, 2.89], "S": [2.66, 2.66]}}, {"hop": "climbed", "top_eV": 1.85, "images_height_A": [1.85, 1.78, 1.66, 1.26, 1.09, 0.82], "images_eV": [0.06, 0.39, 0.78, 1.85, 1.57, 1.66], "images_cell_moment_muB": [1.0, 1.0, 1.0, 1.0, 1.0, 1.0], "its_dips_relaxed": [{"minimum_eV": 1.56, "height_A": 1.11, "nearest_neighbours_A": {"S": [2.4, 2.49, 2.53, 2.58], "Mo": [2.48, 2.79, 2.84]}}]}, {"minimum_eV": 1.66, "height_A": 0.82, "nearest_neighbours_A": {"S": [2.42, 2.54, 2.66, 2.69, 2.78], "Mo": [2.55, 2.64, 2.79, 3.23]}}, {"hop": "climbed", "top_eV": 2.71, "images_height_A": [0.82, 0.8, 0.58, 0.3, 0.02], "images_eV": [1.66, 2.23, 2.71, 2.39, 2.17], "images_cell_moment_muB": [1.0, 1.0, 1.0, 1.0, 1.0]}, {"minimum_eV": 2.17, "height_A": 0.02, "nearest_neighbours_A": {"S": [2.36, 2.38, 2.56, 2.57, 2.7], "Mo": [2.51, 2.6, 2.65, 3.39]}}, {"hop": "climbed", "top_eV": 2.56, "images_height_A": [0.02, -0.22, -0.66, -0.97, -1.07], "images_eV": [2.17, 2.31, 2.56, 2.2, 1.71], "images_cell_moment_muB": [1.0, 1.0, 1.0, 1.0, 1.0]}, {"minimum_eV": 1.71, "height_A": -1.07, "nearest_neighbours_A": {"S": [2.32, 2.36, 2.43, 2.6, 2.61], "Mo": [2.52, 2.72, 2.93, 3.4]}}, {"hop": "climbed", "top_eV": 1.8, "images_height_A": [-1.07, -1.1, -1.13, -1.14, -1.15], "images_eV": [1.71, 1.8, 1.46, 1.17, 1.13], "images_cell_moment_muB": [1.0, 1.0, 1.0, 1.0, 1.0]}, {"minimum_eV": 1.13, "height_A": -1.15, "nearest_neighbours_A": {"S": [2.24, 2.41, 2.47, 2.56], "Mo": [2.61, 2.66, 3.07, 3.16]}}, {"hop": "not climbed, as it looked far lower than the highest"}, {"minimum_eV": 0.99, "height_A": -2.03, "nearest_neighbours_A": {"S": [2.17, 2.48, 2.53], "Mo": [2.66, 2.71, 3.35]}}, {"hop": "climbed", "top_eV": 2.6, "images_height_A": [-2.03, -1.99, -1.87, -2.17, -2.47, -2.32, -1.87], "images_eV": [0.99, 1.12, 1.54, 2.48, 2.6, 2.48, 2.27], "images_cell_moment_muB": [1.0, 1.0, 1.0, 3.0, 3.0, 3.0, 1.0]}, {"minimum_eV": 2.27, "height_A": -1.87, "nearest_neighbours_A": {"S": [2.25, 2.36, 2.37], "Mo": [2.57, 2.69, 3.03]}}, {"hop": "climbed", "top_eV": 2.52, "images_height_A": [-1.87, -1.77, -1.78, -1.97, -1.86, -1.74], "images_eV": [2.27, 1.12, 1.09, 2.52, 1.82, 1.24], "images_cell_moment_muB": [1.0, 1.0, 1.0, 1.0, 1.0, 1.0], "its_dips_relaxed": [{"minimum_eV": 1.09, "height_A": -1.78, "nearest_neighbours_A": {"S": [2.19, 2.45, 2.49], "Mo": [2.62, 2.67, 3.32, 3.36]}}]}, {"minimum_eV": 1.24, "height_A": -1.74, "nearest_neighbours_A": {"Mo": [2.31, 3.4, 3.4], "S": [2.31, 2.31, 2.36]}}], "crosses_this_far_from_the_axis_A": 1.9, "higher_paths_tops_eV": [3.3]}, "structures": {"about": "Cartesian positions in Å, from r²SCAN+rVV10, of the guest and of 24 of the sheet's atoms about its way.", "cell": [[14.561, 8.407, 0.0], [-14.561, 8.407, 0.0], [0.0, 0.0, 17.0]], "empty": ["Mo 3.20 -1.85 -0.03", "Mo 1.58 0.91 -0.06", "S 3.15 0.00 1.51", "S 3.22 0.02 -1.57", "Mo -1.58 0.91 -0.06", "S 0.00 0.00 -1.59", "S -1.57 2.73 1.51", "S -1.63 2.78 -1.57", "Mo 0.00 3.70 -0.03", "S 1.57 2.73 1.51", "S 1.63 2.78 -1.57", "Mo -1.61 -4.66 0.00", "Mo -3.20 -1.85 -0.03", "S -1.58 -2.73 1.51", "S -1.59 -2.80 -1.57", "Mo 1.61 -4.66 0.00", "Mo 0.00 -1.82 -0.06", "S 1.58 -2.73 1.51", "S 1.59 -2.80 -1.57", "S -4.82 -2.78 1.53", "S -4.85 -2.80 -1.53", "Mo -4.84 0.94 0.00", "S -3.15 0.00 1.51", "S -3.22 0.02 -1.57"], "landing_from_above": ["Ta -0.58 -0.34 1.61", "Mo 3.26 -1.88 -0.04", "Mo 1.53 0.88 -0.03", "S 3.13 -0.04 1.53", "S 3.22 0.00 -1.53", "Mo -1.71 1.04 -0.22", "S -0.03 -0.02 -1.64", "S -1.60 2.79 1.45", "S -1.60 2.95 -1.67", "Mo 0.00 3.76 -0.04", "S 1.53 2.73 1.53", "S 1.61 2.79 -1.53", "Mo -1.61 -4.66 0.00", "Mo -3.24 -1.87 -0.02", "S -1.55 -2.69 1.53", "S -1.70 -2.86 -1.61", "Mo 1.66 -4.68 -0.04", "Mo 0.04 -2.00 -0.22", "S 1.62 -2.77 1.45", "S 1.76 -2.86 -1.67", "S -4.83 -2.79 1.56", "S -4.88 -2.82 -1.51", "Mo -4.84 0.94 0.00", "S -3.10 0.01 1.53", "S -3.33 -0.04 -1.61"], "landing_from_below": ["Ta 0.00 -2.21 -1.78", "Mo 3.30 -1.86 -0.10", "Mo 1.72 0.95 -0.11", "S 3.21 -0.03 1.49", "S 3.33 0.03 -1.61", "Mo -1.72 0.95 -0.10", "S 0.00 0.14 -1.54", "S -1.60 2.72 1.52", "S -1.65 2.88 -1.56", "Mo 0.00 3.72 0.01", "S 1.60 2.72 1.52", "S 1.65 2.87 -1.56", "Mo -1.67 -4.68 -0.14", "Mo -3.30 -1.86 -0.10", "S -1.68 -2.78 1.45", "S -2.14 -3.06 -1.98", "Mo 1.67 -4.68 -0.14", "Mo 0.00 -1.47 0.40", "S 1.68 -2.78 1.45", "S 2.14 -3.06 -1.98", "S -4.85 -2.78 1.51", "S -5.00 -2.81 -1.54", "Mo -4.88 0.93 0.01", "S -3.21 -0.03 1.49", "S -3.33 0.03 -1.61"], "top_of_the_path": ["Ta -0.79 -1.29 0.58", "Mo 3.67 -2.19 -0.13", "Mo 1.52 1.25 -0.22", "S 3.01 -0.12 1.24", "S 3.24 -0.02 -1.74", "Mo -1.82 1.07 -0.09", "S -0.17 0.14 -1.58", "S -1.64 2.84 1.50", "S -1.70 2.94 -1.63", "Mo -0.06 3.80 -0.07", "S 1.52 2.85 1.49", "S 1.56 3.02 -1.73", "Mo -1.70 -4.69 0.14", "Mo -3.48 -1.90 0.13", "S -1.94 -2.94 1.87", "S -1.66 -2.68 -1.22", "Mo 1.70 -4.73 -0.06", "Mo 1.45 -1.23 -0.44", "S 1.72 -2.78 1.37", "S 2.02 -3.06 -1.82", "S -5.04 -2.86 1.66", "S -4.97 -2.84 -1.48", "Mo -4.91 0.92 0.08", "S -3.21 0.01 1.61", "S -3.42 -0.03 -1.51"]}, "run_times": ["relaxation with r²SCAN+rVV10 in our DFT code (3 atoms): 6 s on 8 vCPUs (AMD EPYC).", "starting structures, relaxed by the learned potential PET-MAD-S 1.6 (80 atoms): 47 s on 4 vCPUs (AMD EPYC).", "r²SCAN+rVV10 relaxations in our DFT code, with searches for lower electronic states, 37 runs (80 to 81 atoms): 99 to 4,907 s each on 16 vCPUs (AMD EPYC, AMD EPYC 9755, Intel Xeon).", "a search for resting places and paths, by the learned potential PET-MAD-S 1.6 (81 atoms): 1,966 s on 8 vCPUs (AMD EPYC).", "r²SCAN+rVV10 climbing elastic band in our DFT code, with a search for lower electronic states at its top, 17 runs (81 atoms): 767 to 9,942 s each on 16 vCPUs (AMD EPYC 9755, Intel Xeon).", "single points in our DFT code, with searches for lower electronic states, by r²SCAN+rVV10, rev-vdW-DF2, RPBE, 6 runs (1 to 81 atoms): 84 to 1,284 s each on 16 vCPUs (AMD EPYC, AMD EPYC 9755, Intel Xeon 6975P-C).", "HSE06+rVV10 single point in our DFT code, started from r²SCAN+rVV10's, with searches for lower electronic states, 3 runs (81 atoms): 42 to 64 s each on one H100.", "single points in our DFT code, with searches for lower electronic states, by r²SCAN+rVV10 (80 atoms): 427 s on 16 vCPUs (AMD EPYC 9755).", "HSE06+rVV10 single point in our DFT code, started from r²SCAN+rVV10's, with searches for lower electronic states, 2 runs (1 to 80 atoms): 16 to 61 s each on one H200.", "r²SCAN+rVV10 relaxation of the solid metal in our DFT code (1 atoms): 20 s on 8 vCPUs (AMD EPYC)."]}